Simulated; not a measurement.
{"formula": "Ge2SeS", "space_group": "P2_1/m", "property": "electronic permittivity and Born charges", "method": {"name": "HSE06 perturbation theory, with the ions held, on the structure from r²SCAN+rVV10", "program": "dft", "known_error": "In our tests of HSE06 on 19 crystals without moments, the electronic permittivity was typically 2% from the measured one, and at worst 35% too low."}, "notes": ["Those differ slightly, which adds to the error of any difference between the runs, and can by itself fail a check.", "The structure's stability wasn't tested in HSE06.", "The remaining notes are on the crystal's structure and ground state.", "The gap in r²SCAN+rVV10 is typically 20 to 30% too narrow, by our tests."], "caution": "Some of these results are doubtful; see the notes after them.", "structure": {"cell": {"a": 4.499, "b": 3.708, "c": 10.725, "beta": 90.54}, "sites": [["Ge", "2e", 0.1103, 0.25, 0.3669], ["Ge", "2e", 0.3631, 0.25, 0.8847], ["Se", "2e", 0.5082, 0.25, 0.6536], ["S", "2e", 0.9856, 0.25, 0.1462]], "relaxed_in": "r²SCAN+rVV10", "starting_structure": "an ordered model of a disordered alloy, made by putting other elements into a structure from the Materials Project or the Crystallography Open Database and relaxing it with the learned potential PET-OMat"}, "values": {"electronic_permittivity": null, "refractive_index": null, "principal_refractive_indices": null, "birefringence": null, "reflectance_below_the_gap": null, "electronic_polarisability_Å3_per_formula_unit": null, "electronic_permittivity_tensor": null, "born_charges_e": null}, "ground_state": {"method": "r²SCAN+rVV10", "program": "dft", "energy_above_hull_meV_per_atom": 30, "magnetic_order": "none"}, "notes_on_the_results": {"notes": ["The numbers that follow are only as calculated, and are too unsure to count as results. The response to a field didn't converge with the k-points of our usual mesh, nor with those of a finer one.", "Electronic permittivity ε∞, with the ions held: 11.85 along b, and from 10.69 to 11.00 in the plane of a and c, with a mean of 11.18. Well below the gap and above the vibrations, the mean gives a refractive index of 3.344, and the birefringence is 0.172. Light that passes straight through the layers has indices of 3.298 and 3.442, which differ by 0.145.", "Born charges in e, as means over directions: Ge1 +2.77 (principal values +2.31, +2.99 and +3.00), Ge2 +2.75 (principal values +2.05, +3.06 and +3.13), Se −2.66 (principal values −3.51, −2.81 and −1.65), S −2.86 (principal values −3.44, −3.32 and −1.82).", "Where the gap without exact exchange is narrow or closed, as it is here, HSE06's electronic permittivity can be far off."]}, "run_times": {"this_property": ["HSE06 single point (8 atoms, 50 k-points): 16 s on 16 vCPUs (AMD EPYC).", "HSE06 DFPT permittivity and Born charges with their ground state (8 atoms, 50 k-points): 11 min on 16 vCPUs (AMD EPYC).", "HSE06 DFPT permittivity and Born charges with their ground state (8 atoms, 192 k-points): 28 min on 32 vCPUs (AMD EPYC).", "r²SCAN DFPT permittivity and Born charges with their ground state (8 atoms, 50 k-points): 39 s on 16 vCPUs (AMD EPYC).", "r²SCAN DFPT permittivity and Born charges with their ground state, 2 runs (8 atoms): 25 s (192 k-points) and 80 s (120 k-points, 360-point k-mesh for the density and further k-points of its own for the field's response) on 16 vCPUs (AMD EPYC).", "Together these used 19 vCPU-hours."]}}